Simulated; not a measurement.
{"formula": "V2MoRh9", "space_group": "R3m", "property": "orbital make-up of the electronic states", "method": {"name": "r²SCAN, with Löwdin's projections of the states", "program": "our DFT code", "known_error": "In our tests on 61 crystals, our DFT code and VASP agreed within 0.05 eV on a centre and 1 point on a share nine times in ten, but another choice of orbitals often changes a share by 10 to 60% of itself, and typically moves a centre by 0.1 eV, or by 0.3 for an early metal's d and 0.7 for a metal's p."}, "notes": ["Our DFT code projects the states on free atoms' orbitals, made orthogonal by Löwdin's method, and our own script averages over energy, so counts and shares are approximate.", "A shell's centre is the mean energy of the middle 80% of its filled states, over all its element's atoms, and its marks are the means around their 10% and 90% points. Its count includes its share of the bonds, so a formally empty shell has one too.", "Energies are from the Fermi level, and states are counted down to −12 eV, or −17 for V 3d and Mo 4d. A shell may have gaps between its marks, so its centre is a mean and needn't be a level. Weight in a distant band can pull a mark far out, and the centre too.", "Densities of states are of both spins, and are converged to about 5%, except beside narrow peaks and in dips. Those at the Fermi level are averaged over about 0.1 eV, so beside a steep edge they take in its tail.", "The rest of the states lies in shells that aren't named, such as most elements' outer s, or in no orbital, as between the atoms. Most metals' empty p shells aren't projected on, so their neighbours' counts and shares take in part of that weight."], "structure": {"cell": {"a": 5.393, "c": 19.494}, "sites": [["V", "3a", 0, 0, 0], ["V", "3a", 0, 0, 0.2176], ["Mo", "3a", 0, 0, 0.4374], ["Rh", "9b", 0.1668, 0.8332, 0.3283], ["Rh", "9b", 0.1672, 0.8328, 0.5514], ["Rh", "9b", 0.1669, 0.8331, 0.7732]], "relaxed_in": "r²SCAN", "starting_structure": "a calculated one, made by putting other elements into a structure from the Materials Project or the Crystallography Open Database and relaxing it with the learned potential PET-OMat"}, "values": {"filled_shells": {"V 3d": {"electrons_per_atom": 3.7, "centre_eV": -2.41, "lower_mark_eV": -5.1, "upper_mark_eV": -0.7}, "Mo 4d": {"electrons_per_atom": 5.1, "centre_eV": -3.4, "lower_mark_eV": -5.8, "upper_mark_eV": -0.9}, "Rh 4d": {"electrons_per_atom": 8.2, "centre_eV": -3.31, "lower_mark_eV": -5.5, "upper_mark_eV": -1.1}}, "states_at_the_fermi_level_per_eV_per_atom": 0.6, "mean_states_per_eV_per_atom_in_ranges_from_the_fermi_level": {"−1.5 to 0 eV": 0.98, "−0.3 to 0 eV": 0.53, "0 to 0.3 eV": 0.76, "0 to 1.5 eV": 1.29}, "shares_at_the_fermi_level_percent": {"Rh 4d": 72, "V 3d": 14, "Mo 4d": 6, "the rest": 7}, "states_at_the_fermi_level_per_eV_per_atom_of_its_element": {"V 3d": 0.5, "Mo 4d": 0.46, "Rh 4d": 0.58}}, "ground_state": {"method": "r²SCAN", "program": "our DFT code", "energy_above_hull_meV_per_atom": 6, "magnetic_order": "none"}, "notes_on_the_results": {"notes": ["Within 1.5 eV of the Fermi level the density of states, per eV and atom and averaged over about 0.1 eV, is highest (1.70) at +0.80 eV. Within 1.5 eV of the Fermi level it is lowest (0.51) at −0.15 eV."]}, "run_times": {"this_property": ["Our DFT code, r²SCAN single point with density of states (12 atoms, 8×8×8 k-mesh, 15×15×15 k-mesh for the density of states): 64 s on 16 vCPUs (AMD EPYC)."]}}